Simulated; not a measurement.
{"series": "Capture at the levels of As_N–B_Ga in wurtzite GaN", "what_changes": "the charge", "about": "These values are gathered from the members' own records, and the series may have further members that aren't given here. A pair of members is compared in the methods that have both. The methods disagree on it if two put it in opposite orders, each by more than any stated margin, and it's otherwise too close to tell if one is within that margin. Signs are counted likewise. A percentage is null where the mean size is within the margin. Agreement between methods doesn't show that they're right.", "quantities": [{"quantity": "the level above the valence band, in eV", "methods_and_checks": ["DFT, in supercells of 120 to 224 sites, with the screened hybrid HSE06, r²SCAN with 1/ε∞ of exact exchange (DD-r²SCAN), the middle-range hybrid HISS and plain r²SCAN. Each has its own band edges and its own curves, along the line between the two charges' minima. A small v is a vacancy. HSE06's levels passed their lab check, missing 55 measured ones, mostly in Si, Ge and GaN, by 0.13 eV on average (10% of the gap), while HISS's and r²SCAN's failed it. HSE06's differences within a host missed by 0.14 eV, nearly their own mean size, its only three in oxides were about 0.4 eV too shallow, and no gate oxide or silicon nitride was checked."], "members": [{"member": "(+2/+1)", "note": "Its own record has further notes. It's outside the gap in r²SCAN.", "HSE06": 0.5, "DD-r²SCAN": 0.61, "HISS": 0.87, "r²SCAN": -0.2}, {"member": "(+1/0)", "HSE06": 0.64, "HISS": 0.9, "r²SCAN": 0.23}]}, {"quantity": "the mean of the two charges' relaxation energies, in eV", "methods_and_checks": ["DFT, in supercells of 120 to 224 sites, with the screened hybrid HSE06, r²SCAN with 1/ε∞ of exact exchange (DD-r²SCAN), the middle-range hybrid HISS and plain r²SCAN. Each has its own band edges and its own curves, along the line between the two charges' minima. A small v is a vacancy. These missed their lab check: 20 in HSE06, mostly in GaN, were too large by 0.17 eV on average (53% of their mean), as an offset and not a factor, though changes within a host were good to 28%."], "members": [{"member": "(+2/+1)", "note": "Its own record has further notes. r²SCAN's rests on an extended curve.", "HSE06": 1.35, "DD-r²SCAN": 1.38, "HISS": 1.61, "r²SCAN": 1.09}, {"member": "(+1/0)", "note": "r²SCAN's rests on an extended curve.", "HSE06": 0.62, "DD-r²SCAN": 0.67, "HISS": 0.8, "r²SCAN": 0.46}], "agreement": {"margin": 0.03, "all methods": {"on_each_member's_sign": {"disagree": 0}, "on_each_pair's_order": {"disagree": 0}}, "DD-r²SCAN against HSE06": {"on_each_member's_sign": {"disagree": 0}, "on_each_pair's_order": {"disagree": 0}, "mean_difference": 0.04, "mean_absolute_difference_as_percent_of_the_mean_size": 4.1, "mean_absolute_difference_in_changes_between_members_as_percent_of_their_mean_size": 2.7}, "HISS against HSE06": {"on_each_member's_sign": {"disagree": 0}, "on_each_pair's_order": {"disagree": 0}, "mean_difference": 0.22, "mean_absolute_difference_as_percent_of_the_mean_size": 22.3, "mean_absolute_difference_in_changes_between_members_as_percent_of_their_mean_size": 11.0}, "r²SCAN against HSE06": {"on_each_member's_sign": {"disagree": 0}, "on_each_pair's_order": {"disagree": 0}, "mean_difference": -0.21, "mean_absolute_difference_as_percent_of_the_mean_size": 21.3, "mean_absolute_difference_in_changes_between_members_as_percent_of_their_mean_size": 13.7}}}, {"quantity": "the classical barrier to capturing an electron, in eV, where the level is in the gap and the curves give one under 2.5", "methods_and_checks": ["DFT, in supercells of 120 to 224 sites, with the screened hybrid HSE06, r²SCAN with 1/ε∞ of exact exchange (DD-r²SCAN), the middle-range hybrid HISS and plain r²SCAN. Each has its own band edges and its own curves, along the line between the two charges' minima. A small v is a vacancy. These missed their lab check: half of 16 in HSE06 were 0.12 to 2.3 eV where the measured activation energy is under 0.09, so a high one doesn't show that the real capture is slow."], "members": [{"member": "(+2/+1)", "note": "Its own record has further notes. HSE06's rests on an extended curve."}, {"member": "(+1/0)"}]}, {"quantity": "the classical barrier to capturing a hole, in eV, where the level is in the gap and the curves give one under 2.5", "methods_and_checks": ["DFT, in supercells of 120 to 224 sites, with the screened hybrid HSE06, r²SCAN with 1/ε∞ of exact exchange (DD-r²SCAN), the middle-range hybrid HISS and plain r²SCAN. Each has its own band edges and its own curves, along the line between the two charges' minima. A small v is a vacancy. These missed their lab check: half of 16 in HSE06 were 0.12 to 2.3 eV where the measured activation energy is under 0.09, so a high one doesn't show that the real capture is slow."], "members": [{"member": "(+2/+1)", "note": "Its own record has further notes.", "HSE06": 0.07, "DD-r²SCAN": 0.01, "HISS": 0.02}, {"member": "(+1/0)", "note": "HSE06's, DD-r²SCAN's, HISS's and r²SCAN's rest on an extended curve.", "HSE06": 0.01, "DD-r²SCAN": 0.06, "HISS": 0.02, "r²SCAN": 0.02}], "agreement": {"margin": 0.03, "all methods": {"on_each_member's_sign": {"agree": 0, "disagree": 0}, "on_each_pair's_order": {"agree": 0}}, "DD-r²SCAN against HSE06": {"on_each_member's_sign": {"agree": 0, "disagree": 0}, "on_each_pair's_order": {"agree": 0}, "mean_difference": -0.005, "mean_absolute_difference_as_percent_of_the_mean_size": 137.5, "mean_absolute_difference_in_changes_between_members_as_percent_of_their_mean_size": 183.3}, "HISS against HSE06": {"on_each_member's_sign": {"agree": 0, "disagree": 0}, "on_each_pair's_order": {"agree": 0, "disagree": 0}, "mean_difference": -0.02, "mean_absolute_difference_as_percent_of_the_mean_size": 75.0, "mean_absolute_difference_in_changes_between_members_as_percent_of_their_mean_size": 100.0}}}]}